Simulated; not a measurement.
{"formula": "Sr2Pd6AuGe", "space_group": "C2/m", "property": "relaxed structure and formation energy", "method": {"name": "r²SCAN", "program": "dft", "known_error": "On alloys and other crystals with few anions or none in our tests, it missed measured formation enthalpies by 0.05 eV per atom and volumes by 1.5% on average. Its competing phases and elements may have used any of our builds. Put on one zero, their energies agreed within 0.13 meV per atom in nine of ten, but about one magnetic run in fifty ended in another state."}, "notes": ["A learned potential took the relaxation's first steps, and DFT finished it. No distortion of lower symmetry was looked for, except any that an order of spins or orbitals brings, so the crystal may be unstable against one.", "The values with spin–orbit coupling rest on a further run, with no atom moved. All the others leave it out.", "The hull is built from a list of measured and predicted phases of these elements, in the same method. Most of those were relaxed by a learned potential and then loosely by DFT, which in a few left the potential's cell as it was.", "In our tests the cohesive energies of 22 transition metals missed by 0.4 eV per atom on average, and a compound carries its elements' errors in proportion.", "The states at the Fermi level are averaged over about 0.1 eV.", "A label such as Pd1 counts that element's sites, in the structure's order.", "The formation energy is relative to fcc Sr (ferromagnetic in r²SCAN, unlike the real metal; the moments lower that metal by about 8 meV per Sr atom), fcc Pd (ferromagnetic in r²SCAN, unlike the real metal; the moments lower that metal by about 10 meV per Pd atom), fcc Au and diamond Ge.", "Our list of phases has no other structure of this formula, so none was compared."], "structure": {"cell": {"a": 11.967, "b": 5.454, "c": 8.685, "beta": 132.12}, "sites": [["Sr", "4i", 0.2669, 0, 0.7993], ["Pd", "4i", 0.2515, 0, 0.4104], ["Pd", "8j", -0.0005, 0.2468, 0.73], ["Au", "2a", 0, 0, 0], ["Ge", "2d", 0, 0.5, 0.5]], "relaxed_in": "r²SCAN", "before_relaxation": {"source": "a calculated one from the Alexandria database", "space_group": "C2/m", "cell": {"a": 12.036, "b": 5.528, "c": 8.768, "beta": 132.15}, "sites": [["Sr", "4i", 0.2676, 0, 0.7967], ["Pd", "4i", 0.2517, 0, 0.4119], ["Pd", "8j", 0.0017, 0.2471, 0.7321], ["Au", "2a", 0, 0, 0], ["Ge", "2d", 0, 0.5, 0.5]]}}, "values": {"formation_energy_eV_per_atom": -0.551, "energy_above_hull_meV_per_atom": 73, "cohesive_energy_eV_per_atom": 4.1, "band_gap_eV": 0.0, "states_at_fermi_level_per_eV_per_atom": 0.35, "unenhanced_sommerfeld_coefficient_mJ_per_K2_per_mol_of_atoms": 0.83, "density_g_per_cm3": 8.56, "volume_Å3_per_atom": 21.02, "magnetic_order": "none", "formation_energy_with_spin_orbit_eV_per_atom": -0.549, "band_gap_with_spin_orbit_eV": 0.0, "states_at_fermi_level_with_spin_orbit_per_eV_per_atom": 0.36, "dimensions_of_bonding": 3, "is_polar": false, "nearest_neighbours_Å": {"Pd–Ge": 2.43, "Pd–Au": 2.7, "Sr–Pd": 3.14}, "neighbours": {"Sr": "11 Pd at 3.14 to 3.67 Å, 2 Au at 3.43 Å and 2 Ge at 3.64 Å", "Pd1": "1 Ge at 2.52 Å, 6 Pd (2 at 2.71, 2 at 2.72 and 2 at 3.15 Å), 1 Au at 2.72 Å and 3 Sr (2 at 3.20 and 1 at 3.26 Å)", "Pd2": "1 Ge at 2.43 Å, 4 Pd at 2.69 to 2.76 Å, 1 Au at 2.70 Å and 4 Sr at 3.14 to 3.67 Å", "Au": "6 Pd (4 at 2.70 and 2 at 2.72 Å) and 4 Sr at 3.43 Å", "Ge": "6 Pd (4 at 2.43 and 2 at 2.52 Å)"}, "lowest_mixture_of_other_formulas": [{"formula": "Sr3Pd7Au2", "space_group": "R-3m", "share_of_atoms": 0.327, "formation_energy_eV_per_atom": -0.61, "structure_is_from": "Alexandria"}, {"formula": "Sr3Pd20Ge6", "space_group": "Fm-3m", "share_of_atoms": 0.264, "formation_energy_eV_per_atom": -0.57, "structure_is_by_analogy": true}, {"formula": "SrPd3Ge", "space_group": "I4_1md", "share_of_atoms": 0.227, "formation_energy_eV_per_atom": -0.696, "structure_is_by_analogy": true}, {"formula": "SrPd2Au", "space_group": "R-3m", "share_of_atoms": 0.182, "formation_energy_eV_per_atom": -0.642, "structure_is_from": "Alexandria"}], "energy_above_that_mixture_meV_per_atom": 73}, "notes_on_the_results": {"notes": ["No lower state came from starting with parallel spins."]}, "run_times": {"relaxation_and_ground_state": ["The learned potential PET-MAD, first guess at the structure, which DFT may not use (10 atoms): 9 s on 4 vCPUs (Intel Xeon).", "r²SCAN single point, 2 runs (10 atoms): 8 s (45 k-points, spin-polarised) and 8 s (160 k-points, light settings) on 4 vCPUs (AMD EPYC).", "r²SCAN single point, 3 runs (10 atoms): from 9 s (160 k-points, spin-polarised, light settings) to 15 s (486 k-points) on 16 vCPUs (Intel Xeon), summing to 37 s.", "r²SCAN relaxation (10 atoms, 200 k-points, 5 steps): 15 s on 16 vCPUs (Intel Xeon).", "r²SCAN single point with band energies (10 atoms, 245 k-points, bands at 315 k-points): 21 s on 16 vCPUs (Intel Xeon).", "r²SCAN single point with density of states (10 atoms, 108 k-points, 864-point k-mesh for the density of states): 20 s on 16 vCPUs (Intel Xeon).", "r²SCAN+SOC single point with density of states (10 atoms, 108 k-points, 864-point k-mesh for the density of states): 87 s on 16 vCPUs (Intel Xeon).", "Together these used 50 vCPU-minutes."]}}